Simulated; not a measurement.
{"film": "amorphous In–Zn oxide (In:Zn = 1:2)", "defect": "one H in an oxygen vacancy", "method": "Plane-wave PAW DFT in VASP 6.6.1, with the potentials In_d, Ga_d_GW, Zn, O and H, at 450 eV, in a periodic amorphous cell of about 72 metal atoms, made self-consistent at the one k-point (¼, ¼, ¼). Each run begins with a rough one in PBEsol, which in a charged cell gives a BRMIX warning, as it starts from neutral atoms. Every run is a single point at a structure that r²SCAN relaxed in our DFT code, in a cell that a learned potential had quenched. A defect's structure is a minimum from a search about one site. It needn't be the lowest there, nor its charge the stable one. The cell has one defect for about 100 O, and a uniform background cancels any charge. Its O are matched to the perfect film's by the least movement, which also names any vacant site, and a distance from the defect is from the nearest of that site and its H. r²SCAN and LAK are meta-GGAs, and HSE06 is a screened hybrid. A quadrupole coupling, as NMR sees it, is C_Q = eQV_zz/h, where V_zz is the largest principal value in size of the electric field gradient at the nucleus, with the atoms at rest and no spin. η is that tensor's asymmetry, from 0 to 1, and near 1 the sign of C_Q means little. Q is 2.85783 for ²H, −25.58 for ¹⁷O, 772 for ¹¹⁵In, 107 for ⁷¹Ga and 122 for ⁶⁷Zn, in mb (Pyykkö, Mol. Phys. 116, 1328, 2018), the last good to 8%. The cores are frozen, so their polarisation is left out. The atoms described are any H, any hydroxyl's O, the nearest metal to any H on metal and, where electrons are trapped, the nearby metal or pair of metals whose spheres gain most s electrons in r²SCAN. Beside an H, those must also match the metals that hold the electrons in our DFT code. If that leaves no O or no metal, the most changed one is added, which is that within 4 Å whose 1s level the defect moves most, up or down. In, Ga and Zn count as bonded to O within 2.65, 2.35 and 2.5 Å, and to H within 2.45, 2.2 and 2.25, and H to O within 1.3.", "film's_making": "The film is modelled by 7 cubic, periodic and stoichiometric cells of 156 atoms, with no surface and no hydrogen of their own. A learned potential cooled each from a melt, at 10 K/ps from 1,900 to 700 K, at no pressure. 1 more of this film's cells was dropped for beginning to crystallise. r²SCAN relaxed the cells to zero pressure, though a cube keeps a shear stress of about 1 GPa, and aged them: it put a vacancy (neutral, and +2) or a proton at each O, or a hydride beside each metal atom, relaxed, undid that and relaxed again, and kept any form that was over 0.04 eV lower with no O–O or metal–metal bond. A wider search can still find lower ones. A sputtered or ALD film isn't made so, and its structure may differ.", "known_errors": "Against PySCF's r²SCAN with all electrons in 11 small molecules, the gradients at In, Ga and Zn were on average 10 to 12% too small with the usual potentials, and 2 to 4% with semicore ones, which free the next s and p shells. With either they were about 4% too small at O, and 3% too large at H. In four cells of amorphous InGaZnO₄, semicore potentials raised In's by 10%, Ga's by 9% and Zn's by 4%. No value here is corrected for that. In five defects' cells with the usual potentials, a cutoff of 600 eV or four k-points moved an element's in r²SCAN by under 1% on average. No larger cell was tried, and no second code has repeated a film.", "lab_check": "Against seven measured couplings of Zn, Ga and O in crystalline oxides and hydroxides, r²SCAN's median miss was 20%, which misses our bar of 15%, LAK's 20% and HSE06's 18%. r²SCAN's were 20 to 26% too small at three Ga, 43% at the one Zn, and up to 17% too large at three O. With semicore potentials, which we tried afterwards, its median miss was 18%. We found none at In or H, or in a film.", "series": "Quadrupole couplings: single H atoms in oxygen vacancies in amorphous In–Zn oxide (In:Zn = 1:2)", "cell": {"name": "cell 3, site 136", "atoms_with_no_defect": "In24 Zn48 O84", "side_Å": 12.44, "film's_density_g/cm³": 6.17}, "charge": "+1", "hydrogen_is": "H on metal", "metals_about_the_vacant_site_in_the_perfect_film": "In2Zn2", "atoms_within_4_Å_of_the_defect_or_described_below,_by_their_numbers_in_this_cell,_xyz_in_Å": "the vacant site: 0.00 0.24 0.23; H 155: 0.00 0.00 0.00; Zn 36: -0.04 0.69 -1.59; In 20: 0.48 -1.83 0.45; In 16: 0.92 1.43 1.81; O 93: 1.73 -0.69 1.76; O 123: 0.82 2.68 -0.09; Zn 67: -2.37 1.57 0.51; O 151: -1.23 1.90 2.03; O 82: -1.60 1.89 -1.32; O 140: -1.57 -2.28 -0.11; O 103: -0.30 -0.91 -2.77; O 149: 1.82 0.94 -2.28; Zn 27: -3.08 -1.03 -0.42; O 111: 1.03 -2.85 -1.28; O 81: -3.24 0.00 1.23; Zn 58: 2.60 2.18 -0.83; O 95: 2.98 1.82 1.11; Zn 46: 1.73 -1.27 -2.82; Zn 38: -0.67 3.59 -1.01; O 74: 3.53 -0.88 -0.79; In 19: -0.93 -2.91 -2.26; O 83: 0.80 0.84 3.93; In 23: 3.88 -0.13 1.11", "about_this_form": ["The film doesn't go back once this defect is undone, so its changes include a lasting rearrangement."], "nuclei": [{"nucleus": "²H of atom 155", "is": "an H on metal", "neighbours_(and_how_many_O_each_metal_has)": "Zn at 1.74 Å (3 O), In at 1.95 Å (4 O); nearest O at 2.56 and 2.77 Å", "C_Q_MHz": {"r²SCAN": 0.044, "LAK": 0.045, "HSE06": 0.046}, "η": {"r²SCAN": 0.56, "LAK": 0.56, "HSE06": 0.55}}, {"nucleus": "¹⁷O of atom 95", "is": "the most changed O within 4 Å", "neighbours_(and_how_many_O_each_metal_has)": "Zn at 2.01 Å (4 O), Zn at 2.01 Å (5 O), In at 2.14 Å (6 O), In at 2.22 Å (6 O)", "from_the_defect_Å": 3.49, "in_the_perfect_film": "Zn at 1.96 Å (4 O), Zn at 2.09 Å (4 O), In at 2.19 Å (6 O), In at 2.21 Å (6 O)", "moved_from_there_Å": 0.13, "in_the_perfect_film_in_r²SCAN": {"C_Q_MHz": 2.11, "η": 0.48}, "C_Q_MHz": {"r²SCAN": 1.91, "LAK": 1.88, "HSE06": 1.91}, "η": {"r²SCAN": 0.39, "LAK": 0.42, "HSE06": 0.3}}, {"nucleus": "⁶⁷Zn of atom 36", "is": "the nearest metal to an H on metal", "neighbours": "O at 1.99, 2.00 and 2.00 Å; H at 1.74 Å; nearest metal Zn at 2.91 Å", "from_the_defect_Å": 1.74, "in_the_perfect_film": "O at 1.97, 1.99, 1.99 and 2.00 Å; nearest metal Zn at 2.86 Å", "moved_from_there_Å": 0.13, "in_the_perfect_film_in_r²SCAN": {"C_Q_MHz": -15.6, "η": 0.73}, "C_Q_MHz": {"r²SCAN": -15.1, "LAK": -15.3, "HSE06": -15.7}, "η": {"r²SCAN": 0.81, "LAK": 0.77, "HSE06": 0.75}}], "other_atoms_within_4_Å": {"columns": "the atom (and its neighbours), its distance from the defect in Å, C_Q in MHz in the perfect film in r²SCAN, the same here in r²SCAN, LAK and HSE06, and η here in r²SCAN", "rows": ["In 20 (4 O and 1 H, was 5 O) 1.95 273 253 248 265 0.46", "In 16 (6 O) 2.18 101 169 167 177 0.25", "O 93 (In4) 2.49 1.80 2.90 2.69 3.09 0.26", "O 123 (In2Zn2) 2.59 -1.43 -2.00 -1.93 -2.14 0.27", "Zn 67 (4 O) 2.73 23.9 26.6 27.1 26.9 0.27", "O 151 (InZn3) 2.74 -1.70 -1.85 1.79 -1.96 1.00", "O 82 (InZn3) 2.76 -1.14 -1.50 -1.43 -1.60 0.94", "O 140 (In2Zn2) 2.77 2.67 2.67 2.50 2.75 0.75", "O 103 (InZn3) 2.93 -2.35 -2.09 -1.93 -2.24 0.68", "O 149 (InZn4) 3.07 1.30 -1.36 -1.28 -1.43 0.90", "Zn 27 (4 O) 3.27 11.6 13.1 13.3 13.3 0.65", "O 111 (In2Zn2) 3.29 2.47 2.28 2.20 2.36 0.69", "O 81 (Zn4) 3.40 -3.37 -3.34 -3.19 -3.45 0.80", "Zn 58 (5 O, was 4 O) 3.41 24.8 31.5 32.2 31.7 0.56", "Zn 46 (5 O) 3.55 25.1 27.5 28.1 27.6 0.45", "Zn 38 (4 O) 3.63 17.6 12.9 13.3 13.2 0.77", "O 74 (InZn2) 3.72 4.45 4.45 4.16 4.63 0.16", "In 19 (6 O) 3.80 165 -170 -169 -179 0.81", "O 83 (In2Zn2) 3.84 1.79 1.55 1.49 1.64 0.68", "In 23 (6 O) 4.00 216 290 288 306 0.27"]}, "run_times": ["r²SCAN ground state, with core levels and field gradients, in VASP, 2 runs (156 atoms): 632 to 729 s each on 16 vCPUs (AMD EPYC, Intel Xeon).", "LAK ground state, with core levels and field gradients, in VASP (156 atoms): 580 s on 16 vCPUs (Intel Xeon).", "HSE06 ground state, with core levels and field gradients, in VASP (156 atoms): 1,443 s on 16 vCPUs (Intel Xeon)."]}